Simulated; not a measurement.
{"formula": "Ba2LaAlTe5", "space_group": "Cmc2_1", "property": "lattice thermal conductivity", "of": {"temperature_K": 300}, "method": {"name": "the phonons' Boltzmann equation with three-phonon, four-phonon and isotope scattering, and wave-like tunnelling between branches, on forces from r²SCAN+rVV10", "program": "The DFT code, phono3py 4.13 and FourPhonon 1.3, with our own scripts for the force constants", "known_error": "In our test of r²SCAN near 300 K on 44 crystals that are bonded in three dimensions, it lay typically 13% above single crystals' measured values and 50% above polycrystals', and one in ten was off by a factor of 2."}, "notes": ["The crystal is taken as perfectly ordered, and any mixing of its elements on one kind of site, as in a solid solution, would usually lower the conductivity, and greatly if their masses differ widely.", "The conductivity is a mean over directions, for the perfect lattice as it is at 0 K, whether or not that survives to this temperature.", "The force constants were fitted to the forces in 78 randomly displaced supercells, with Born charges found by perturbation theory with r²SCAN.", "The strongest bonds set the cubic forces' share, which says little of a loosely held atom.", "The carriers' medians are weighted by the heat that each mode carries, and that of the free path needn't be the product of the other two. These medians follow whichever modes still carry the heat, so more scattering can raise them.", "The carriers' speed along a direction is only its part that way, and the figures that name no direction are of the mean.", "Branches are counted from the lowest at each wavevector.", "The phonons' mesh has 390 wavevectors, and a listed mode's share of the heat is that of all its equivalent wavevectors together. The modes nearest Γ also stand for the longer waves that the mesh misses, so their shares, and those of the lowest frequencies, depend on the mesh.", "Tunnelling between branches is in the conductivity, and is left out of the shares of the heat and of the medians.", "An element's sites are numbered in the order in which the structure lists them.", "Wavevectors q are in the reciprocal axes of the conventional cell.", "The values leave out spin–orbit coupling.", "The remaining notes are on the crystal's structure and ground state.", "The gap in r²SCAN+rVV10 is typically 20 to 30% too narrow, by our tests.", "With spin–orbit coupling a gap in r²SCAN+rVV10 is usually too narrow, so it needn't be nearer the real one than the gap without."], "values": {"conductivity_W_per_m_K": 1.2, "conductivity_by_axis_W_per_m_K": {"a": 2.2, "b": 0.59, "c": 0.83}, "isotopically_pure_conductivity_W_per_m_K": 1.2, "conductivity_in_100_nm_grains_W_per_m_K": 0.94, "conductivity_by_axis_within_one_100_nm_grain_W_per_m_K": {"a": 1.8, "b": 0.41, "c": 0.64}, "frequency_below_which_heat_is_carried_in_100_nm_grains_cm-1": {"50%": 38, "90%": 102}, "percent_of_heat_by_the_lowest_three_branches_in_100_nm_grains": 40, "lattice_thermal_diffusivity_mm2_per_s": 1.1, "isochoric_heat_capacity_MJ_per_m3_K": 1.09, "heat_carriers": {"median_free_path_nm": 20, "median_speed_km_per_s": 1.4, "median_lifetime_ps": 12, "percent_of_heat_capacity_that_carries_half_the_heat": 1.6}, "heat_carriers_along_the_best_direction": {"median_speed_km_per_s": 1.2, "median_lifetime_ps": 9.6, "percent_of_heat_capacity_that_carries_half_the_heat": 1.7}, "heat_carriers_along_the_worst_direction": {"median_speed_km_per_s": 1.0, "median_lifetime_ps": 23, "percent_of_heat_capacity_that_carries_half_the_heat": 0.22}, "frequency_below_which_heat_is_carried_cm-1": {"50%": 31, "90%": 88}, "percent_of_heat_by_frequency_cm-1": {"0 to 20": 29, "20 to 40": 34, "40 to 60": 17, "60 to 80": 8, "80 to 100": 4, "100 to 120": 2, "120 to 140": 1, "140 to 160": 1, "over 160": 4}, "percent_of_heat_by_branch": {"1": 20, "2": 16, "3": 14, "4": 9, "5": 3, "6": 2, "7 to 54": 36}, "modes_that_carry_the_most_heat": [{"branch": 1, "at": "q = (1/13, 0, 1/5)", "equivalent_wavevectors": 4, "frequency_cm-1": 12, "speed_km_per_s": 1.8, "lifetime_ps": 81, "percent_of_heat": 2.5}, {"branch": 3, "at": "q = (0, 0, 1/5)", "equivalent_wavevectors": 2, "frequency_cm-1": 13, "speed_km_per_s": 2.7, "lifetime_ps": 64, "percent_of_heat": 2.2}, {"branch": 3, "at": "q = (1/13, 0, 0)", "equivalent_wavevectors": 2, "frequency_cm-1": 20, "speed_km_per_s": 3.3, "lifetime_ps": 28, "percent_of_heat": 1.9}, {"branch": 2, "at": "q = (0, 1/3, 0)", "equivalent_wavevectors": 2, "frequency_cm-1": 10, "speed_km_per_s": 1.8, "lifetime_ps": 96, "percent_of_heat": 1.8}, {"branch": 1, "at": "q = (1/13, 1/3, 1/5)", "equivalent_wavevectors": 8, "frequency_cm-1": 14, "speed_km_per_s": 1.6, "lifetime_ps": 39, "percent_of_heat": 1.8}, {"branch": 1, "at": "q = (1/13, 0, 0)", "equivalent_wavevectors": 2, "frequency_cm-1": 10, "speed_km_per_s": 1.9, "lifetime_ps": 83, "percent_of_heat": 1.7}, {"branch": 3, "at": "q = (0, 1/3, 0)", "equivalent_wavevectors": 2, "frequency_cm-1": 15, "speed_km_per_s": 2.5, "lifetime_ps": 44, "percent_of_heat": 1.6}, {"branch": 3, "at": "q = (0, 1/3, 1/5)", "equivalent_wavevectors": 4, "frequency_cm-1": 20, "speed_km_per_s": 2.5, "lifetime_ps": 26, "percent_of_heat": 1.5}], "heat_capacity_weighted_anharmonic_linewidth_percent_of_frequency": 1.5, "cubic_forces_at_classical_thermal_displacements_percent_of_harmonic": 21, "four_phonon_percent_of_heat_carrying_phonons_scattering": 13, "tunnelling_percent_of_conductivity": 8}, "structure": {"cell": {"a": 4.556, "b": 20.293, "c": 14.33}, "sites": [["Ba", "4a", 0, 0.1202, 0], ["Ba", "4a", 0, 0.1218, 0.3522], ["La", "4a", 0, 0.2001, 0.6579], ["Al", "4a", 0, 0.442, 0.268], ["Te", "4a", 0, 0.0348, 0.6665], ["Te", "4a", 0, 0.299, 0.0056], ["Te", "4a", 0, 0.3159, 0.3202], ["Te", "4a", 0, 0.3533, 0.6757], ["Te", "4a", 0, 0.4977, 0.9256]], "relaxed_in": "r²SCAN+rVV10", "starting_structure": "a calculated one from the Alexandria database"}, "ground_state": {"method": "r²SCAN+rVV10", "program": "dft", "energy_above_hull_meV_per_atom": 14, "magnetic_order": "none"}, "notes_on_the_results": {"notes": ["The conductivity would be 15% higher without four-phonon scattering, and 3% lower in the relaxation-time approximation.", "Our own correction for the longest sound waves, which phono3py's mesh samples poorly, gives 10% of the conductivity.", "The grains' walls are taken to scatter every phonon. The conductivity in grains includes 0.10 W/(m K) of tunnelling, which was calculated again with the walls' scattering added to the modes' widths. The values by axis within one grain include tunnelling.", "Tunnelling isn't calculated again for the mean values without four-phonon scattering and with one isotope of each element, but is held at 0.10 W/(m K).", "By the fitted force constants, the lowest optical mode at Γ is 22 cm⁻¹, with 63% of its kinetic energy on Te (27% on Te1 and 13% on Te5), 22% on Ba (14% on Ba2) and 13% on La; and the lowest mode of the waves that double the cell, at q = (0, 0, 1/2), is 16 cm⁻¹, moving the atoms mostly along b, with 60% of its kinetic energy on Te (14% on Te1 and 13% on Te4), 25% on Ba (13% on Ba2 and 11% on Ba1) and 14% on La. Under 40 cm⁻¹ the fit can be off by tens of cm⁻¹, and can hide a weak instability. A mode can be low because its atoms are heavy, so these shares needn't show which atom is held most loosely.", "A separate calculation of its harmonic spectrum, by frozen waves, found no imaginary mode at its own wavevectors."]}, "run_times": {"this_property": ["Drawing of randomly displaced supercells: 1 s on 4 vCPUs (AMD EPYC).", "r²SCAN+rVV10 single point, 82 runs: from 16 s (54 atoms, 4 k-points) to 2.5 min (90 atoms, 8 k-points) on 16 vCPUs, summing to 61 min.", "r²SCAN DFPT permittivity and Born charges with their ground state (18 atoms, 40 k-points, further k-points of its own for the field's response): 4.2 min on 16 vCPUs (Intel Xeon).", "phono3py and FourPhonon, phonon Boltzmann transport with three-phonon scattering and randomly sampled four-phonon processes, after a fit of force constants to given forces (18 atoms, 390 three-phonon q-points): 4.0 min on 16 vCPUs (AMD EPYC).", "Together these used 19 vCPU-hours."]}}